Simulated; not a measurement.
{"material": "amorphous SiO₂/largely crystalline HfO₂ with an oxide layer of 75% Dy and 25% Zr", "family": "dipole layers between amorphous silica and largely crystalline hafnia", "design": {"dopant": "Dy", "codopant": "Zr", "share": 25}, "added_cations_1e14_per_cm2": {"Dy": 5.44, "Zr": 1.81}, "method": "Learned potentials made this structure. NEP89 quenched the two films, and PET-MAD relaxed them, and then, with every mass set to 25 u, melted the middle of the stack at 5000 K, held it at 3200 K for 4.5 ps, cooled it to 1400 K in 9 ps and then to 100 K, and relaxed it. r²SCAN in our DFT code at 500 eV (PAW, Γ point, dipole correction) then relaxed it for up to 12 steps, towards 0.12 eV/Å. Atoms tagged 0 stayed where the potentials put them, and those tagged 2 moved as one body. The undoped stacks' and crystalline oxides' values were calculated beforehand in our DFT code, with the same PAW files. A threshold shift is the vacuum step of a blank, which is the same stack with a layer of HfO₂, less this stack's. The learned potential is poor for open 4f shells, so it melted Y in place of Dy, and only the DFT relaxation tells the two apart. There Dy is trivalent, with its 4f electrons held in the core, so their levels are left out of the gap.", "check_against_measurements": "This method missed its check: for six elements, differences between mean shifts were 0.32 V off, where 0.25 was allowed and predicting no change gives 0.44. That supports a large change's direction, and not its size. The other quantities are unchecked. Measured with Dy alone, in other stacks: about −0.25 V from a 1 nm cap, of which an unknown share reached the interface (Van Elshocht et al., Journal of Vacuum Science and Technology B 27, 209, 2009). No measured shift was compared for Zr.", "limits": "There is no silicon channel, gate metal or fixed charge, and the layer was put at the interface by hand. The potentials have no explicit long-range electrostatics. PET-MAD's energies favour large dipoles more than r²SCAN's do, so it probably exaggerates differences between layers. The slab's free faces can set its gap. The melt's height is fixed by an assumed volume for each oxide, which the added thickness mostly repeats.", "note": "This is one small glass. Its step scatters from glass to glass by 0.6 to 1.2 V, depending on the layer, so only the mean of many is a prediction. A state's shares are as our DFT code divides it among the atoms, and another division would give other shares.", "caution": "Some of these results are doubtful; see the notes after them.", "zero_of_the_shifts": "The blank only adds HfO₂ to HfO₂, which should shift nothing, yet its vacuum step lies 0.26 ± 0.05 V from that of the stack with no layer, for an unknown cause. So the zero of these shifts is unsure by about that much, and those from the blank were mostly more negative than the measured ones.", "threshold_shift_of_all_cells_V": {"mean": -0.361, "standard_error": 0.074, "cells": 127, "mean_from_the_stack_with_no_layer": -0.1}, "r2SCAN": {"vacuum_step_hafnia_less_silica_eV": -0.953, "slab_gap_eV": 4.197, "highest_filled_state_shares": {"O": 0.95, "Si": 0.0, "Hf": 0.04, "Zr": 0.0, "Dy": 0.01}, "lowest_empty_state_shares": {"O": 0.39, "Si": 0.0, "Hf": 0.61, "Zr": 0.0, "Dy": 0.0}, "threshold_shift_V": -0.631, "largest_force_left_eV_per_angstrom": 0.072, "dopants": {"Dy": {"effective_coordination_number": 5.66, "oxygen_bond_angstrom": 2.277, "share_of_its_oxygens_on_Si": 0.42, "share_of_its_oxygens_on_Hf": 0.58}, "Zr": {"effective_coordination_number": 5.67, "oxygen_bond_angstrom": 2.108, "share_of_its_oxygens_on_Si": 0.18, "share_of_its_oxygens_on_Hf": 0.73}}, "Si_O_Si_bridges": 43, "oxygens_on_one_Si": 10, "O_O_bonds": 0}, "structure_from_the_learned_potentials": {"cell_angstrom": [10.5, 10.5, 29.0], "elements": "O O Si O O O O Si O O O Si O O O Si O Si Si O O O O O O O Si O Si Si O O O Si O O Si O Si O Si O O O O Si O O Si O Si O O O O Si O O Si O O Si Si O O Si Si O Si Si O O O Hf O Hf O Hf Hf Hf Hf Hf O O O O O Hf O O O O O O O Hf O Hf O Hf O Hf O O Hf O Hf O Hf O O O Hf O O O O Hf O O O O O Hf O Hf Hf O O O Hf O Hf O O O O Hf O Hf O O O O Zr O O O O O Zr O Dy O Dy Dy O O O O O Dy O Dy Dy", "tags": "011101100111100111110100110110010101000001100110000011000111101100001101111222121222221211121211222122211122121111222122121211211211111122222121111111111111111111111", "positions_angstrom": [[8.967, 6.445, 8.242], [1.815, 8.399, 14.1], [1.355, 3.443, 12.0], [5.036, 6.712, 9.865], [9.405, 0.626, 8.128], [8.904, 6.413, 12.444], [9.165, 4.864, 10.326], [9.169, 3.607, 6.373], [5.308, 5.463, 5.414], [1.016, 6.303, 17.564], [8.17, 8.759, 12.688], [7.751, 7.431, 11.872], [3.749, 7.974, 11.806], [7.286, 8.563, 8.006], [1.901, 3.538, 7.655], [1.8, 9.972, 13.732], [8.773, 1.284, 13.553], [2.045, 4.324, 9.062], [8.855, 0.055, 9.555], [2.886, 9.627, 9.887], [4.008, 9.13, 7.495], [3.623, 4.711, 9.187], [6.119, 5.39, 7.847], [0.86, 5.498, 8.915], [5.177, 10.02, 11.215], [8.187, 3.897, 12.624], [3.455, 10.267, 8.49], [0.192, 6.015, 14.904], [3.623, 9.514, 11.332], [6.698, 5.622, 6.295], [3.082, 10.198, 5.333], [9.487, 0.648, 10.934], [2.336, 0.606, 7.666], [9.937, 0.951, 12.475], [7.866, 4.524, 5.948], [0.622, 2.052, 12.379], [9.377, 0.523, 6.501], [7.292, 7.122, 5.939], [1.704, 3.716, 6.052], [3.676, 7.601, 5.199], [1.979, 0.696, 6.072], [2.829, 10.29, 12.514], [6.177, 7.172, 12.309], [3.804, 6.419, 7.379], [4.608, 0.813, 9.013], [3.792, 4.668, 13.448], [7.236, 0.262, 9.655], [8.884, 2.026, 6.049], [8.414, 7.812, 8.916], [9.402, 3.874, 7.958], [4.685, 5.792, 8.57], [0.396, 0.261, 5.924], [1.712, 3.46, 10.399], [2.659, 3.607, 12.946], [2.661, 4.949, 5.49], [9.754, 5.168, 8.863], [0.123, 4.007, 5.691], [0.31, 4.642, 12.309], [2.604, 0.806, 16.449], [4.199, 5.436, 12.055], [7.69, 7.347, 10.289], [7.172, 8.71, 6.372], [9.238, 4.842, 11.95], [5.943, 2.022, 11.161], [8.358, 9.813, 6.003], [4.127, 9.036, 5.878], [3.829, 6.07, 5.796], [2.122, 2.226, 5.496], [4.791, 6.787, 11.465], [5.769, 0.752, 10.229], [5.762, 9.239, 5.706], [9.388, 8.994, 9.437], [8.433, 7.324, 15.53], [7.287, 3.493, 17.867], [1.456, 1.057, 17.594], [3.782, 9.366, 22.266], [0.28, 5.484, 23.746], [2.029, 1.529, 23.369], [4.073, 8.419, 18.132], [7.277, 4.122, 22.276], [5.588, 5.865, 19.649], [2.03, 6.781, 23.374], [9.02, 5.532, 21.794], [7.282, 7.929, 23.801], [9.018, 0.281, 21.783], [0.28, 7.927, 23.797], [3.936, 9.565, 20.056], [0.279, 4.118, 22.271], [7.291, 10.149, 20.181], [2.051, 8.964, 18.491], [2.055, 3.959, 18.255], [5.532, 8.251, 21.985], [9.13, 4.518, 18.284], [2.029, 5.531, 21.791], [3.537, 7.083, 16.754], [0.16, 8.235, 18.228], [7.277, 2.676, 23.798], [7.279, 9.368, 22.266], [9.026, 3.005, 21.982], [8.889, 5.92, 19.784], [9.029, 8.251, 21.982], [0.278, 9.366, 22.267], [7.274, 0.234, 23.74], [0.312, 4.328, 20.132], [7.394, 8.37, 17.015], [0.247, 6.898, 19.875], [9.025, 1.531, 23.368], [5.528, 3.005, 21.985], [1.952, 0.209, 19.598], [5.531, 5.533, 21.792], [3.618, 10.067, 16.73], [5.797, 9.725, 18.028], [0.178, 3.057, 18.402], [7.2, 2.361, 16.116], [3.781, 0.232, 23.739], [2.031, 3.002, 21.979], [0.28, 2.675, 23.791], [9.115, 0.35, 19.623], [5.527, 0.282, 21.781], [3.78, 7.926, 23.796], [7.165, 4.341, 19.929], [2.03, 8.252, 21.982], [7.236, 6.91, 20.162], [5.531, 6.78, 23.379], [5.323, 4.518, 17.901], [3.889, 3.133, 18.475], [5.527, 1.527, 23.369], [7.548, 10.039, 15.784], [3.845, 4.355, 20.138], [0.271, 0.234, 23.739], [5.478, 0.393, 19.692], [10.12, 3.249, 16.407], [1.897, 5.656, 19.554], [8.868, 7.036, 17.958], [5.906, 7.972, 15.513], [0.191, 9.564, 20.091], [7.276, 5.485, 23.756], [9.028, 6.782, 23.378], [3.776, 2.674, 23.798], [3.78, 4.118, 22.273], [2.027, 0.279, 21.786], [0.37, 1.561, 19.797], [3.779, 5.484, 23.748], [3.678, 6.823, 19.476], [1.862, 6.946, 15.691], [9.054, 9.606, 18.019], [8.737, 1.92, 18.353], [1.945, 0.548, 14.958], [5.831, 2.009, 18.472], [5.156, 4.063, 14.084], [9.356, 5.587, 16.411], [3.274, 5.702, 14.594], [5.312, 5.898, 15.959], [0.231, 10.134, 13.172], [5.624, 0.838, 16.33], [9.051, 1.366, 15.87], [5.869, 7.146, 17.97], [0.42, 8.435, 16.203], [5.643, 0.754, 14.161], [7.426, 4.972, 16.403], [3.566, 1.51, 19.601], [6.579, 2.554, 13.165], [3.631, 2.098, 16.593], [6.392, 9.309, 13.906], [9.895, 7.976, 14.131]]}, "structure_after_r2SCAN": {"cell_angstrom": [10.5, 10.5, 29.0], "elements": "O O Si O O O O Si O O O Si O O O Si O Si Si O O O O O O O Si O Si Si O O O Si O O Si O Si O Si O O O O Si O O Si O Si O O O O Si O O Si O O Si Si O O Si Si O Si Si O O O Hf O Hf O Hf Hf Hf Hf Hf O O O O O Hf O O O O O O O Hf O Hf O Hf O Hf O O Hf O Hf O Hf O O O Hf O O O O Hf O O O O O Hf O Hf Hf O O O Hf O Hf O O O O Hf O Hf O O O O Zr O O O O O Zr O Dy O Dy Dy O O O O O Dy O Dy Dy", "tags": "011101100111100111110100110110010101000001100110000011000111101100001101111222121222221211121211222122211122121111222122121211211211111122222121111111111111111111111", "positions_angstrom": [[8.967, 6.445, 8.242], [1.691, 8.374, 13.828], [1.31, 3.386, 11.915], [4.974, 6.767, 9.826], [9.405, 0.626, 8.128], [8.896, 6.44, 12.319], [9.145, 4.827, 10.304], [9.169, 3.607, 6.373], [5.308, 5.463, 5.414], [0.828, 6.317, 17.228], [8.015, 8.764, 12.481], [7.665, 7.366, 11.77], [3.795, 7.993, 11.844], [7.286, 8.563, 8.006], [1.901, 3.538, 7.655], [1.651, 9.949, 13.495], [8.658, 1.242, 13.429], [2.044, 4.323, 9.051], [8.792, 0.051, 9.51], [2.889, 9.556, 9.839], [4.008, 9.13, 7.495], [3.626, 4.703, 9.173], [6.119, 5.39, 7.847], [0.86, 5.498, 8.915], [5.168, 10.02, 11.193], [8.226, 3.937, 12.652], [3.455, 10.267, 8.49], [-0.006, 6.027, 14.596], [3.616, 9.498, 11.28], [6.698, 5.622, 6.295], [3.082, 10.198, 5.333], [9.383, 0.747, 10.827], [2.336, 0.606, 7.666], [9.825, 0.966, 12.358], [7.866, 4.524, 5.948], [0.517, 2.046, 12.306], [9.377, 0.523, 6.501], [7.292, 7.122, 5.939], [1.704, 3.716, 6.052], [3.676, 7.601, 5.199], [1.979, 0.696, 6.072], [2.751, 10.314, 12.366], [6.138, 6.982, 12.252], [3.804, 6.419, 7.379], [4.608, 0.813, 9.013], [3.687, 4.59, 13.282], [7.179, 0.215, 9.581], [8.884, 2.026, 6.049], [8.414, 7.812, 8.916], [9.402, 3.874, 7.958], [4.685, 5.792, 8.57], [0.396, 0.261, 5.924], [1.689, 3.397, 10.329], [2.638, 3.445, 12.831], [2.661, 4.949, 5.49], [9.754, 5.168, 8.863], [0.123, 4.007, 5.691], [0.346, 4.649, 12.222], [2.4, 0.842, 16.132], [4.029, 5.398, 11.896], [7.596, 7.283, 10.197], [7.172, 8.71, 6.372], [9.262, 4.854, 11.923], [5.996, 2.028, 11.126], [8.358, 9.813, 6.003], [4.127, 9.036, 5.878], [3.829, 6.07, 5.796], [2.122, 2.226, 5.496], [4.728, 6.741, 11.42], [5.768, 0.762, 10.21], [5.762, 9.239, 5.706], [9.357, 8.992, 9.476], [8.218, 7.302, 15.206], [7.09, 3.496, 17.498], [1.233, 1.086, 17.255], [3.577, 9.357, 21.879], [0.075, 5.476, 23.359], [1.824, 1.521, 22.982], [3.87, 8.435, 17.774], [7.072, 4.113, 21.889], [5.378, 5.864, 19.279], [1.825, 6.773, 22.987], [8.815, 5.524, 21.407], [7.077, 7.921, 23.413], [8.813, 0.273, 21.396], [0.075, 7.919, 23.409], [3.738, 9.572, 19.685], [0.074, 4.11, 21.884], [7.089, 10.14, 19.793], [1.848, 8.971, 18.144], [1.856, 3.975, 17.88], [5.328, 8.243, 21.598], [8.928, 4.529, 17.932], [1.824, 5.522, 21.403], [3.353, 7.117, 16.404], [-0.043, 8.253, 17.884], [7.072, 2.668, 23.411], [7.074, 9.359, 21.879], [8.821, 2.997, 21.595], [8.68, 5.938, 19.416], [8.824, 8.243, 21.595], [0.074, 9.358, 21.88], [7.069, 0.226, 23.353], [0.116, 4.333, 19.756], [7.191, 8.367, 16.67], [0.046, 6.909, 19.526], [8.82, 1.522, 22.981], [5.323, 2.996, 21.597], [1.748, 0.22, 19.231], [5.326, 5.525, 21.405], [3.408, 10.104, 16.425], [5.604, 9.723, 17.671], [-0.009, 3.072, 18.055], [7.041, 2.325, 15.748], [3.576, 0.223, 23.352], [1.826, 2.994, 21.592], [0.075, 2.666, 23.404], [8.909, 0.361, 19.26], [5.322, 0.274, 21.393], [3.575, 7.918, 23.409], [6.96, 4.347, 19.549], [1.825, 8.244, 21.595], [7.024, 6.909, 19.799], [5.326, 6.772, 22.992], [5.122, 4.525, 17.529], [3.69, 3.146, 18.1], [5.323, 1.519, 22.982], [7.339, 10.028, 15.442], [3.649, 4.347, 19.761], [0.067, 0.226, 23.352], [5.272, 0.393, 19.32], [9.908, 3.24, 16.085], [1.69, 5.671, 19.183], [8.672, 7.068, 17.616], [5.693, 8.013, 15.196], [-0.032, 9.566, 19.706], [7.072, 5.476, 23.369], [8.824, 6.774, 22.991], [3.572, 2.666, 23.411], [3.575, 4.11, 21.886], [1.822, 0.271, 21.399], [0.159, 1.565, 19.445], [3.575, 5.476, 23.361], [3.468, 6.822, 19.107], [1.679, 6.904, 15.371], [8.884, 9.683, 17.596], [8.518, 1.935, 18.013], [1.705, 0.556, 14.682], [5.63, 2.018, 18.107], [5.084, 4.103, 13.926], [9.148, 5.566, 16.062], [3.091, 5.616, 14.383], [5.137, 5.919, 15.641], [0.101, 10.089, 12.91], [5.421, 0.83, 16.015], [8.897, 1.246, 15.71], [5.677, 7.144, 17.616], [0.226, 8.451, 15.876], [5.448, 0.786, 13.885], [7.227, 4.946, 16.044], [3.36, 1.508, 19.202], [6.584, 2.586, 13.162], [3.427, 2.123, 16.231], [6.19, 9.339, 13.592], [9.729, 8.036, 13.896]]}, "notes_on_the_results": {"known_limit": "Where our DFT code holds a lanthanide's 4f shell in the core, it uses pslibrary's PAW files with an added f projector. That projector was set by agreement with VASP, so a repeat in VASP isn't wholly independent. "}, "run_times": ["melt and quench of 2 cells with the learned potential PET-MAD, 64 runs (165 atoms): 3,005 to 5,240 s each on 4 vCPUs (AMD EPYC).", "r²SCAN relaxation in our DFT code, 128 runs (165 atoms): 149 to 958 s each on 16 vCPUs (AMD EPYC, Intel Xeon).", "HSE06 single point in our DFT code, 4 runs (165 atoms): 611 to 1,019 s each on 16 vCPUs (AMD EPYC, Intel Xeon)."]}